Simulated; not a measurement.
{"formula": "Ag2Ru2O7", "space_group": "C2/m", "property": "Mössbauer parameters", "of": {"nucleus": "99Ru"}, "method": {"name": "r²SCAN", "program": "dft", "known_error": "In our tests its isomer shifts missed 11 measured ones by 0.06 mm/s on average, of a range of 1.9."}, "notes": ["The parameters are for atoms at rest. Velocities are for the γ ray of 89.4 keV. The coupling is eQVzz, for the excited level's tabulated quadrupole moment Q of +231 mb (Stone, IAEA, INDC(NDS)-0833, 2021).", "The hyperfine field rests on the calculated magnetic order, leaves out its orbital and dipolar parts, which can be as large, and isn't given as a value. In our tests on two oxides, with parallel spins, it was 0.9 and 2.9 times the measured one.", "The isomer shift is against Ru metal, from the density at the nucleus by a straight line that is fitted to the measured shifts of 11 sites. Four of those are complex ions, which we calculated in salts of our own choice. We haven't compared this nucleus's calculated couplings with measured ones.", "The gradients are those of the magnetic state, whose order, uneven filling of the orbitals or slight distortion can give a site a gradient or an asymmetry that the structure's symmetry forbids.", "The gradient at Ru depends on how its open d shell is filled, which spin–orbit coupling, left out here, can change. In our tests on four salts of Fe with nearly degenerate d orbitals, the splittings were mostly 1.6 to 3 times too large.", "The remaining notes are on the crystal's structure and ground state.", "r²SCAN can choose the wrong magnetic order, or give one to a crystal that really has none."], "caution": "The crystal's structure or ground state is in some doubt; see the notes after the results.", "structure": {"cell": {"a": 6.342, "b": 9.671, "c": 5.59, "beta": 99.81}, "sites": [["Ag", "4g", 0, 0.3124, 0], ["Ru", "4i", 0.2581, 0, 0.3872], ["O", "2c", 0, 0, 0.5], ["O", "4i", 0.4268, 0, 0.6894], ["O", "8j", 0.2261, 0.1532, 0.2147]], "relaxed_in": "r²SCAN", "starting_structure": "a calculated one from the Alexandria database"}, "values": {"sites": {"Ru": {"isomer_shift_mm_per_s": 0.24, "quadrupole_coupling_mm_per_s": -0.81, "Vzz_1e21_V_per_m2": -10.5, "asymmetry": 0.2, "Vzz_axis": "towards a neighbouring O", "contact_hyperfine_field_T": null}}}, "ground_state": {"method": "r²SCAN", "program": "dft", "energy_above_hull_meV_per_atom": 40, "magnetic_order": "antiferromagnetic"}, "notes_on_the_results": {"notes": ["At Ru the calculation gives a contact hyperfine field of size 22.9 T.", "By Löwdin's projections, Ru's d orbitals hold 6.00 electrons, and dxy + dx²−y² − (dxz + dyz)/2 − dz² is −0.27, with z along the axis of Vzz. These counts move charge from anions to cations, so they compare only between sites with like neighbours, and to about 0.03 electron. A positive imbalance makes Vzz more positive, but uneven p orbitals, which aren't counted, often outweigh it.", "The remaining notes are on the crystal's structure and ground state.", "The crystal lies 40 meV per atom above another structure of this formula, one built by analogy with a form of Ag₂Ir₂O₇, in space group Fd-3m.", "Without a U, the gap in r²SCAN of a compound with moments on an open d shell can be several times too narrow.", "The ground state leaves out spin–orbit coupling, which is strong on Ru, and can change or remove the moments, and with them the order and any gap."]}, "run_times": {"this_property": ["r²SCAN single point with electric field gradients (22 atoms, 120 k-points, spin-polarised): 26 s on 16 vCPUs (AMD EPYC).", "r²SCAN single point (22 atoms, 120 k-points, spin-polarised): 34 s on 16 vCPUs (AMD EPYC).", "Together these used 16 vCPU-minutes."]}}